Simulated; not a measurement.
{"material": "amorphous SiO₂/largely crystalline HfO₂ with an oxide layer of 50% Pa and 50% Ti, at 3.6×10¹⁴ cations/cm²", "family": "thinner and thicker dipole layers between amorphous silica and largely crystalline hafnia", "design": {"dopant": "Pa", "codopant": "Ti", "share": 50, "cations": 4}, "added_cations_1e14_per_cm2": {"Pa": 1.81, "Ti": 1.81}, "method": "Learned potentials made this structure. NEP89 quenched the two films, and PET-MAD relaxed them, and then, with every mass set to 25 u, melted the middle of the stack at 5000 K, held it at 3200 K for 4.5 ps, cooled it to 1400 K in 9 ps and then to 100 K, and relaxed it. r²SCAN at 500 eV (PAW, Γ point, dipole correction) then relaxed it for up to 12 steps, towards 0.12 eV/Å. Atoms tagged 0 stayed where the potentials put them, and those tagged 2 moved as one body. The undoped stacks' and crystalline oxides' values were calculated beforehand in the DFT code, with the same PAW files. A threshold shift is the vacuum step of a blank, which is the same stack with a layer of HfO₂, less this stack's. The blank's layer has as many cations as this one. What HSE06 adds to the blank is taken from a blank with eight. No cell was tested for whether bonds still join the silica to the hafnia.", "check_against_measurements": "At this dose the method failed its check. With La, Al and Y, mean shifts from the blank were 0.165 V off, where predicting no shift gives 0.166, though the three came out in the measured order. From the stack with no layer, which wasn't the check's zero, they were 0.05 V off. The measured values were interpolated or scaled from other doses, and the other elements and quantities are unchecked at this one. No measured shift was compared for Pa. Measured with Ti alone, in other stacks: about +0.25 V for 1 nm of its oxide (Maeng et al., Applied Physics Letters 96, 082905, 2010).", "limits": "There is no silicon channel, gate metal or fixed charge, and the layer was put at the interface by hand. The potentials have no explicit long-range electrostatics. PET-MAD's energies favour large dipoles more than r²SCAN's do, so it probably exaggerates differences between layers. The slab's free faces can set its gap. The melt's height is fixed by an assumed volume for each oxide, which the added thickness mostly repeats.", "note": "This is one small glass. Its step scatters from glass to glass by 0.6 to 1.2 V, depending on the layer, so only the mean of many is a prediction. A state's shares are as the DFT code divides it among the atoms, and another division would give other shares.", "zero_of_the_shifts": "The blank only adds HfO₂ to HfO₂, which should shift nothing, yet its vacuum step lies 0.21 ± 0.05 V from that of the stack with no layer, for an unknown cause. So the zero of these shifts is unsure by about that much, and those from the blank were mostly more negative than the measured ones. This layer's mean shift is negative from the blank and positive from the stack with no layer, so the calculation doesn't show which way it moves a threshold.", "threshold_shift_of_all_cells_V": {"mean": -0.113, "standard_error": 0.058, "cells": 128, "mean_from_the_stack_with_no_layer": 0.1}, "r2SCAN": {"vacuum_step_hafnia_less_silica_eV": -1.59, "slab_gap_eV": 2.697, "highest_filled_state_shares": {"Si": 0.02, "O": 0.94, "Hf": 0.02, "Ti": 0.0, "Pa": 0.01}, "lowest_empty_state_shares": {"Si": 0.0, "O": 0.08, "Hf": 0.0, "Ti": 0.0, "Pa": 0.92}, "threshold_shift_V": 0.988, "largest_force_left_eV_per_angstrom": 0.072, "dopants": {"Pa": {"effective_coordination_number": 4.3, "oxygen_bond_angstrom": 2.117, "share_of_its_oxygens_on_Si": 0.22, "share_of_its_oxygens_on_Hf": 0.78}, "Ti": {"effective_coordination_number": 4.09, "oxygen_bond_angstrom": 1.847, "share_of_its_oxygens_on_Si": 0.44, "share_of_its_oxygens_on_Hf": 0.67}}, "Si_O_Si_bridges": 43, "oxygens_on_one_Si": 10, "O_O_bonds": 0}, "structure_from_the_learned_potentials": {"cell_angstrom": [10.5, 10.5, 28.0], "elements": "Si Si O O O O O Si O O Si O O O Si O O O Si O O Si Si O O O O Si O O O O Si O Si O Si O Si O O O O O Si O Si Si Si O O Si Si O O O O O O Si O O O O O Si O Si Si O Si O O O O Hf O Hf Hf Hf O O O O O O Hf Hf Hf O O O Hf Hf Hf O O O O O Hf O O O O Hf Hf O O Hf O Hf O O O Hf Hf O O O Hf Hf O O Hf O Hf Hf O Hf O Hf O O O O O O O O O O O O Ti O O O O O Pa O Pa O O O Ti", "tags": "0001110101000000110010010001101100011110110111111000000001011011000101102221221221121121121221121121222211112222121212121211112221221111111122221111111111111", "positions_angstrom": [[7.484, 8.54, 6.272], [7.099, 0.85, 6.261], [1.597, 6.34, 5.93], [5.145, 10.32, 11.499], [4.072, 4.754, 12.62], [4.06, 10.361, 15.257], [4.735, 9.194, 8.939], [10.227, 6.985, 11.918], [6.748, 2.186, 5.394], [10.364, 10.222, 12.023], [2.865, 2.581, 6.397], [6.34, 3.605, 7.505], [8.898, 7.745, 6.319], [1.711, 3.65, 5.96], [1.023, 4.974, 6.572], [5.766, 0.5, 7.161], [0.592, 4.836, 14.422], [6.793, 4.583, 12.327], [5.43, 6.338, 6.036], [4.28, 2.982, 5.757], [6.505, 2.171, 11.387], [6.027, 9.98, 8.411], [9.657, 0.68, 8.091], [8.852, 3.054, 11.066], [5.428, 6.012, 7.651], [2.886, 7.628, 7.887], [1.308, 4.886, 8.174], [3.636, 3.216, 12.309], [9.774, 4.666, 9.546], [9.919, 5.189, 6.38], [6.642, 0.465, 9.481], [5.47, 6.837, 13.277], [6.574, 5.019, 8.288], [10.076, 2.051, 8.885], [5.82, 3.424, 5.964], [1.285, 3.071, 10.207], [6.542, 0.586, 11.071], [2.213, 2.552, 12.668], [9.49, 5.173, 14.254], [6.456, 7.503, 5.606], [2.967, 0.941, 10.237], [8.842, 6.128, 15.41], [7.07, 8.876, 7.82], [8.971, 3.628, 14.715], [7.273, 3.601, 11.116], [6.758, 4.476, 9.814], [5.54, 5.205, 13.184], [3.502, 10.223, 11.15], [9.256, 9.683, 10.969], [3.097, 2.569, 7.997], [2.08, 8.963, 5.801], [1.762, 10.338, 6.631], [2.645, 7.499, 6.282], [8.332, 1.097, 7.281], [2.472, 10.2, 8.075], [7.482, 9.965, 5.461], [10.321, 6.966, 8.33], [0.749, 6.36, 10.748], [4.007, 6.961, 5.593], [0.412, 5.77, 9.268], [4.46, 2.325, 13.51], [2.395, 1.121, 5.876], [9.463, 10.127, 9.373], [3.829, 3.213, 10.653], [0.201, 0.15, 6.961], [9.241, 6.435, 7.209], [7.943, 5.784, 7.901], [10.14, 3.167, 10.016], [3.154, 8.936, 8.809], [9.253, 8.038, 11.105], [2.741, 2.473, 9.674], [5.884, 4.93, 5.308], [5.578, 4.298, 20.675], [5.581, 7.799, 20.669], [8.106, 0.805, 20.87], [0.291, 7.918, 18.574], [8.103, 7.803, 20.866], [4.322, 0.798, 22.253], [5.54, 0.843, 18.435], [9.572, 4.301, 22.264], [2.852, 7.795, 20.86], [1.0, 2.596, 18.983], [6.744, 6.064, 19.037], [0.331, 0.811, 20.671], [7.203, 0.523, 17.026], [4.25, 6.295, 18.528], [4.323, 4.296, 22.258], [7.75, 2.551, 17.016], [2.708, 9.478, 16.662], [5.612, 2.55, 22.632], [5.636, 4.549, 14.658], [0.328, 4.299, 20.682], [9.572, 7.802, 22.253], [8.036, 5.871, 17.241], [0.269, 4.478, 18.603], [3.172, 2.544, 22.687], [1.476, 9.554, 19.056], [5.63, 2.198, 16.414], [0.364, 9.553, 22.616], [9.149, 4.041, 17.518], [1.74, 9.549, 21.148], [0.33, 7.797, 20.671], [2.856, 0.802, 20.862], [3.173, 9.546, 22.674], [1.591, 6.081, 19.015], [0.347, 0.745, 18.39], [5.235, 4.298, 18.489], [9.548, 6.324, 18.489], [8.422, 6.057, 22.686], [9.575, 0.803, 22.256], [5.583, 0.809, 20.673], [1.736, 2.549, 21.161], [4.028, 4.481, 16.792], [5.611, 9.55, 22.62], [9.643, 1.632, 16.966], [6.988, 6.051, 21.158], [8.065, 9.404, 16.341], [8.103, 4.302, 20.878], [4.445, 2.481, 18.802], [3.173, 6.052, 22.684], [5.65, 7.897, 18.574], [6.99, 9.553, 21.156], [4.381, 9.568, 17.954], [9.38, 5.819, 12.736], [2.656, 1.07, 14.038], [1.356, 4.626, 16.938], [4.321, 7.796, 22.248], [1.736, 6.046, 21.16], [8.425, 9.552, 22.684], [2.816, 6.091, 17.149], [0.362, 6.053, 22.632], [6.988, 2.553, 21.163], [7.037, 2.412, 18.896], [0.515, 7.815, 13.064], [6.651, 9.578, 19.124], [9.339, 9.465, 14.857], [9.588, 9.374, 17.85], [2.736, 2.626, 15.431], [0.614, 1.284, 14.307], [3.837, 7.589, 15.884], [8.424, 2.551, 22.692], [5.612, 6.05, 22.625], [0.364, 2.548, 22.635], [2.852, 4.298, 20.875], [4.602, 3.226, 15.386], [1.562, 7.782, 17.029], [3.034, 10.076, 12.676], [1.727, 0.659, 17.032], [7.098, 7.742, 17.1], [6.713, 4.381, 17.1], [4.762, 8.639, 14.182], [1.767, 9.588, 14.805], [0.531, 2.982, 15.48], [2.851, 8.9, 10.401], [6.536, 9.118, 14.861], [7.818, 10.243, 11.583], [0.244, 9.511, 13.742]]}, "structure_after_r2SCAN": {"cell_angstrom": [10.5, 10.5, 28.0], "elements": "Si Si O O O O O Si O O Si O O O Si O O O Si O O Si Si O O O O Si O O O O Si O Si O Si O Si O O O O O Si O Si Si Si O O Si Si O O O O O O Si O O O O O Si O Si Si O Si O O O O Hf O Hf Hf Hf O O O O O O Hf Hf Hf O O O Hf Hf Hf O O O O O Hf O O O O Hf Hf O O Hf O Hf O O O Hf Hf O O O Hf Hf O O Hf O Hf Hf O Hf O Hf O O O O O O O O O O O O Ti O O O O O Pa O Pa O O O Ti", "tags": "0001110101000000110010010001101100011110110111111000000001011011000101102221221221121121121221121121222211112222121212121211112221221111111122221111111111111", "positions_angstrom": [[7.484, 8.54, 6.272], [7.099, 0.85, 6.261], [1.597, 6.34, 5.93], [5.235, 10.366, 11.546], [4.341, 5.175, 12.27], [4.279, 10.824, 14.979], [4.735, 9.194, 8.939], [10.358, 7.128, 11.869], [6.748, 2.186, 5.394], [10.51, 10.418, 11.903], [2.865, 2.581, 6.397], [6.34, 3.605, 7.505], [8.898, 7.745, 6.319], [1.711, 3.65, 5.96], [1.023, 4.974, 6.572], [5.766, 0.5, 7.161], [0.614, 5.08, 14.31], [6.998, 4.752, 12.253], [5.43, 6.338, 6.036], [4.28, 2.982, 5.757], [6.566, 2.254, 11.349], [6.027, 9.98, 8.411], [9.657, 0.68, 8.091], [8.929, 3.059, 11.076], [5.428, 6.012, 7.651], [2.886, 7.628, 7.887], [1.308, 4.886, 8.174], [3.855, 3.63, 12.087], [9.83, 4.689, 9.6], [9.919, 5.189, 6.38], [6.642, 0.464, 9.482], [5.782, 7.252, 13.003], [6.574, 5.019, 8.288], [10.076, 2.051, 8.885], [5.82, 3.424, 5.964], [1.335, 3.047, 10.175], [6.623, 0.668, 11.06], [2.418, 3.04, 12.502], [9.526, 5.448, 14.182], [6.456, 7.503, 5.606], [3.208, 1.084, 10.175], [8.991, 6.582, 15.204], [7.07, 8.876, 7.82], [8.921, 3.988, 14.785], [7.379, 3.668, 11.095], [6.795, 4.488, 9.799], [5.772, 5.613, 12.936], [3.58, 10.338, 11.093], [9.346, 9.806, 10.953], [3.097, 2.569, 7.997], [2.08, 8.963, 5.801], [1.762, 10.338, 6.631], [2.645, 7.499, 6.282], [8.332, 1.097, 7.281], [2.472, 10.2, 8.075], [7.482, 9.965, 5.461], [10.321, 6.966, 8.33], [0.848, 6.454, 10.703], [4.007, 6.961, 5.593], [0.446, 5.796, 9.268], [4.675, 2.766, 13.286], [2.395, 1.121, 5.876], [9.472, 10.137, 9.345], [3.921, 3.472, 10.44], [0.201, 0.15, 6.961], [9.241, 6.435, 7.209], [7.943, 5.784, 7.901], [10.199, 3.169, 10.009], [3.154, 8.936, 8.809], [9.366, 8.179, 11.102], [2.817, 2.579, 9.632], [5.884, 4.93, 5.308], [5.933, 4.97, 20.428], [5.936, 8.47, 20.421], [8.461, 1.476, 20.622], [0.636, 8.552, 18.342], [8.458, 8.474, 20.619], [4.677, 1.47, 22.005], [5.902, 1.504, 18.192], [9.926, 4.972, 22.017], [3.207, 8.467, 20.612], [1.299, 3.246, 18.701], [7.111, 6.737, 18.822], [0.686, 1.483, 20.423], [7.552, 1.2, 16.744], [4.622, 6.916, 18.275], [4.678, 4.968, 22.01], [8.075, 3.235, 16.596], [2.984, 10.113, 16.493], [5.967, 3.222, 22.385], [5.759, 5.076, 14.454], [0.682, 4.97, 20.434], [9.927, 8.473, 22.006], [8.321, 6.478, 17.09], [0.583, 5.151, 18.377], [3.527, 3.216, 22.439], [1.847, 10.204, 18.789], [5.882, 2.776, 16.267], [0.718, 10.225, 22.368], [9.442, 4.649, 17.382], [2.095, 10.221, 20.9], [0.684, 8.469, 20.423], [3.211, 1.473, 20.614], [3.528, 10.218, 22.426], [1.948, 6.724, 18.788], [0.639, 1.36, 18.218], [5.582, 4.777, 18.281], [9.909, 6.977, 18.241], [8.777, 6.728, 22.438], [9.93, 1.474, 22.008], [5.937, 1.48, 20.426], [2.091, 3.22, 20.913], [4.298, 4.993, 16.625], [5.966, 10.221, 22.372], [9.923, 2.225, 16.834], [7.343, 6.722, 20.91], [8.359, 10.015, 16.167], [8.458, 4.973, 20.631], [4.672, 3.046, 18.598], [3.528, 6.723, 22.436], [5.969, 8.543, 18.341], [7.345, 10.225, 20.909], [4.719, 10.178, 17.698], [9.45, 5.994, 12.631], [2.863, 1.543, 13.801], [1.669, 5.24, 16.71], [4.675, 8.467, 22.0], [2.09, 6.717, 20.913], [8.779, 10.224, 22.437], [3.176, 6.679, 16.948], [0.717, 6.725, 22.384], [7.343, 3.224, 20.915], [7.24, 3.149, 18.645], [0.695, 7.97, 12.986], [7.008, 10.235, 18.861], [9.618, 9.831, 14.68], [9.92, 10.008, 17.648], [3.024, 3.096, 15.231], [0.886, 1.876, 14.203], [4.173, 8.097, 15.632], [8.779, 3.223, 22.444], [5.966, 6.722, 22.377], [0.719, 3.22, 22.387], [3.207, 4.969, 20.628], [4.806, 3.748, 15.236], [1.93, 8.382, 16.83], [3.03, 10.378, 12.583], [1.979, 1.321, 16.791], [7.419, 8.367, 16.881], [6.994, 5.021, 16.837], [5.108, 9.081, 13.985], [1.906, 10.086, 14.728], [0.896, 3.405, 15.506], [2.873, 9.008, 10.413], [6.822, 9.7, 14.671], [7.92, 10.37, 11.581], [0.522, 9.712, 13.584]]}, "run_times": ["melt and quench of 2 cells with the learned potential PET-MAD, 64 runs (157 atoms): 2,881 to 5,072 s each on 4 vCPUs (AMD EPYC, Intel Xeon).", "r²SCAN relaxation, 128 runs (157 atoms): 194 to 1,286 s each on 16 vCPUs (AMD EPYC, Intel Xeon).", "HSE06 single point, 4 runs (157 atoms): 409 to 692 s each on 16 vCPUs (AMD EPYC)."]}